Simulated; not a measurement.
{"formula": "Sr6TaO8", "space_group": "Fm-3m", "property": "shifts of the vibrations at Γ with pressure", "method": {"name": "harmonic modes at Γ, from force constants by displacements in r²SCAN, in cells with 2% less and more volume, with the shape and atoms relaxed, in the same magnetic order", "program": "The DFT code, with our own scripts for the modes and their slopes", "known_error": "In our only test on a metal, Sb, the slope was nearly twice the measured one, while in 14 insulators without moments, half of 62 measured slopes, all under 10 cm⁻¹ per GPa, were met within 0.4."}, "notes": ["A Grüneisen parameter is −d ln ν/d ln V, and a slope is that times the frequency over the bulk modulus, both at zero pressure and 0 K.", "Under 50 cm⁻¹ neither a Grüneisen parameter nor a slope counts as a value, since a small error in the forces can change them much.", "In our tests, two codes' Grüneisen parameters differed by up to 0.15 for lines above 170 cm⁻¹, and mostly by up to 0.4 for those from 90 to 150, and none under 90 was compared. For a line near 90 cm⁻¹ that pressure softens fast, they were −5.9 and −4.4.", "The k-points can move a metal's low modes far: in our tests a denser mesh raised one by half in one metal, and made a large imaginary one real in another.", "The values leave out spin–orbit coupling.", "The remaining notes are on the crystal's structure and ground state.", "Without a U, r²SCAN can turn an insulating oxide or halide with moments into a metal.", "r²SCAN can give a metal moments that are too large, or that the real one lacks, and can choose the wrong order."], "caution": "Some of these results are doubtful; see the notes after them.", "values": {"highest_mode_slope_cm-1_per_GPa": null, "highest_mode_gruneisen_parameter": null, "least_gruneisen_parameter_of_modes_from_50_cm-1": null, "modes": [{"frequency_cm-1": 47, "symmetry": "T2u", "allowed_in": "neither Raman nor infrared", "gruneisen_parameter": null, "slope_cm-1_per_GPa": null, "kinetic_energy_and_motion": "Sr 99%"}, {"frequency_cm-1": 98, "symmetry": "T1u", "allowed_in": "infrared", "gruneisen_parameter": 0.2, "slope_cm-1_per_GPa": 0.3, "kinetic_energy_and_motion": "Sr 58%, Ta 38%"}, {"frequency_cm-1": 119, "symmetry": "T2u", "allowed_in": "neither Raman nor infrared", "gruneisen_parameter": 2.2, "slope_cm-1_per_GPa": 3.0, "kinetic_energy_and_motion": "Sr 99%"}, {"frequency_cm-1": 123, "symmetry": "Eu", "allowed_in": "neither Raman nor infrared", "gruneisen_parameter": 2.0, "slope_cm-1_per_GPa": 2.8, "kinetic_energy_and_motion": "Sr 100%"}, {"frequency_cm-1": 162, "symmetry": "T1u", "allowed_in": "infrared", "gruneisen_parameter": 0.6, "slope_cm-1_per_GPa": 1.2, "kinetic_energy_and_motion": "Sr 86%"}, {"frequency_cm-1": 185, "symmetry": "T1u", "allowed_in": "infrared", "gruneisen_parameter": 3.15, "slope_cm-1_per_GPa": 6.6, "kinetic_energy_and_motion": "Sr 75%, O 21%"}, {"frequency_cm-1": 234, "symmetry": "T1g", "allowed_in": "neither Raman nor infrared", "gruneisen_parameter": 2.8, "slope_cm-1_per_GPa": 7.5, "kinetic_energy_and_motion": "O 100%; turns TaO₆ groups"}, {"frequency_cm-1": 239, "symmetry": "T2u", "allowed_in": "neither Raman nor infrared", "gruneisen_parameter": 2.05, "slope_cm-1_per_GPa": 5.6, "kinetic_energy_and_motion": "O 98%; bends TaO₆ groups"}, {"frequency_cm-1": 241, "symmetry": "A2u", "allowed_in": "neither Raman nor infrared", "gruneisen_parameter": 0.97, "slope_cm-1_per_GPa": 2.7, "kinetic_energy_and_motion": "Sr 100%"}, {"frequency_cm-1": 265, "symmetry": "T1u", "allowed_in": "infrared", "gruneisen_parameter": 2.08, "slope_cm-1_per_GPa": 6.3, "kinetic_energy_and_motion": "O 87%"}, {"frequency_cm-1": 329, "symmetry": "T1u", "allowed_in": "infrared", "gruneisen_parameter": 0.66, "slope_cm-1_per_GPa": 2.5, "kinetic_energy_and_motion": "O 70%, Ta 21%; bends TaO₆ groups"}, {"frequency_cm-1": 330, "symmetry": "T2g", "allowed_in": "Raman", "gruneisen_parameter": 1.32, "slope_cm-1_per_GPa": 5.0, "kinetic_energy_and_motion": "O 100%"}, {"frequency_cm-1": 402, "symmetry": "T1u", "allowed_in": "infrared", "gruneisen_parameter": 0.6, "slope_cm-1_per_GPa": 2.8, "kinetic_energy_and_motion": "O 97%; stretches Ta–O antisymmetrically"}, {"frequency_cm-1": 430, "symmetry": "T2g", "allowed_in": "Raman", "gruneisen_parameter": 0.77, "slope_cm-1_per_GPa": 3.8, "kinetic_energy_and_motion": "O 100%; bends TaO₆ groups"}, {"frequency_cm-1": 507, "symmetry": "Eg", "allowed_in": "Raman", "gruneisen_parameter": 0.74, "slope_cm-1_per_GPa": 4.3, "kinetic_energy_and_motion": "O 100%; stretches Ta–O antisymmetrically"}, {"frequency_cm-1": 684, "symmetry": "A1g", "allowed_in": "Raman", "gruneisen_parameter": null, "slope_cm-1_per_GPa": null, "kinetic_energy_and_motion": "O 100%; stretches Ta–O symmetrically"}], "bulk_modulus_GPa": 88}, "structure": {"cell": {"a": 10.187}, "sites": [["Sr", "24d", 0, 0.25, 0.25], ["Ta", "4a", 0, 0, 0], ["O", "8c", 0.25, 0.25, 0.25], ["O", "24e", 0.1972, 0, 0]], "relaxed_in": "r²SCAN", "starting_structure": "a calculated one from the Alexandria database"}, "ground_state": {"method": "r²SCAN", "program": "dft", "energy_above_hull_meV_per_atom": 63, "magnetic_order": "ferromagnetic", "kind_of_order_is_decided_in_this_method": false}, "notes_on_the_results": {"notes": ["The line at 684 cm⁻¹ moves too unevenly on the two sides to have a single slope. Squeezing and stretching give Grüneisen parameters of −0.69 and 0.16. Any other figure for such a line is the mean of the two sides', and counts as no value.", "If it's really a metal, free electrons largely hide the infrared lines.", "A separate calculation of its harmonic spectrum, by frozen waves, found no imaginary mode at its own wavevectors.", "The remaining notes are on the crystal's structure and ground state.", "The magnetic order is undecided, since a rougher run with opposed spins, which are slight within the atomic spheres, ended near or below parallel spins and wasn't followed up.", "The ground state's Fermi level lies about 1.1 eV above a gap of about 3.3 eV, with 1 electron between them for every 15 atoms."]}, "run_times": {"this_property": ["r²SCAN relaxation in a fixed cell, 3 runs (15 atoms, 7×7×7 k-mesh, spin-polarised): from 11 s (2 steps) to 18 s (3 steps) on 16 vCPUs (AMD EPYC), summing to 44 s.", "r²SCAN finite-difference Γ-point phonons with their ground state, 3 runs (15 atoms, 7×7×7 k-mesh, spin-polarised): 2.9 to 5.8 min each on 16 vCPUs, summing to 14 min.", "Together these used 3.8 vCPU-hours."]}}